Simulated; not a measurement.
{"material": "amorphous C₈₁H₁₉ at 2.819 g/cm³", "nominal_atomic_percent": {"C": 81.0, "H": 19.0}, "how_its_cells_were_made": "Learned potentials (NEPs) cooled 6 melts of about 116 atoms (starting temperature 4000 K) at 8.8 to 140 K/ps, at the stated density. Of several coolings of each, the amorphous one of lowest energy was annealed by the learned potential PET-MAD. The amorphous ones were 6 from NEP89. VASP, in r²SCAN+rVV10 without spin, then relaxed each glass's atoms at 0 K. Springs hindered gas molecules from forming while it was hot. The density is an input. So fast a quench leaves far more dangling bonds than a real film has, and the composition may really crystallise or unmix.", "cells": 6, "density": {"method": "It's an input.", "g_per_cm3": 2.82}, "pressure": {"method": "The static pressure at that density, in r²SCAN+rVV10 by our DFT code.", "known_error": "It was within 1.5 GPa of VASP's in 19 films. It depends on the quench, and isn't a prediction of a deposited film's stress.", "caution": "Some of these results are doubtful; see the notes after them.", "gpa": 17.8, "notes_on_the_results": {"caution": ["At this density the quenched network is strongly compressed, so the values below aren't those of a film that is free of stress."]}}, "thermal_conductivity": {"method": "Calculated by the harmonic theory of Allen and Feldman, in r²SCAN+rVV10 without spin, by our plane-wave PAW DFT code. That relaxed each cell's atoms again at its volume, to 0.003 eV/Å, and found its force constants by perturbation theory, at 500 eV and the k-point (¼, ¼, ¼). They were interpolated to 4×4×4 wavevectors. The long-ranged forces of the Born charges are left out in every cell, where the filled and empty levels at that k-point, which may be a defect's, lie within 0.5 eV, and the levels there are smeared by 0.05 eV. A mode's diffusivity sums its couplings to the others by the heat flux, and we gave that sum's delta function a Gaussian's standard deviation of 2.9 to 3.1 meV, which is four spacings of the lower half of the modes. The modes have Bose–Einstein statistics, and the structure is frozen at every temperature. Anharmonicity, the long free paths of sound waves, any electrons' heat and a film's interfaces are left out.", "known_error": "It failed its check, and can read far too low. For 17 films of silicon nitride, silicon and carbon at room temperature, it gave a median 0.7 of the measured value, and 0.4 to 1.0 for eight in ten. It told them apart no better than one constant does. Hydrogenated silicon came out at a third of the measured value, and a bulk diamond-like carbon at under a tenth. Three carbon films read 0.8 to 1.5 at room temperature, and 0.4 to 0.9 at 100 K.", "numerical_tests": "In tests on ten networks' cells, more k-points moved the value at 300 K by 1% or less, and the Born charges' forces by up to 3%. Twice the atoms raised silicon's by 11%. VASP's force constants, with our own sum, agreed within about 1% in one cell.", "cautions": ["Some of these results are doubtful; see the notes after them."], "at_300_k_w_per_m_k": 1.97, "its_standard_error_over_the_cells": 0.04, "by_cell_at_300_k_w_per_m_k": {"1": 1.82, "2": 1.88, "3": 1.94, "4": 2.03, "5": 2.05, "6": 2.08}, "thermal_diffusivity_at_300_k_mm2_per_s": 1.0, "by_temperature_w_per_m_k": {"100 K": 0.437, "150 K": 0.84, "200 K": 1.25, "250 K": 1.63, "300 K": 1.97, "400 K": 2.48, "500 K": 2.82, "600 K": 3.06}, "notes_on_the_results": {"cautions": ["In every cell, halving or doubling the Gaussian changes the value at 300 K by 12 to 15%.", "In every cell, halving or doubling the Gaussian changes the value at 100 K by 38 to 47%."]}}, "minimum_thermal_conductivity": {"method": "Cahill and Pohl's formula, for comparison, with the speeds of sound from Voigt's averages of VASP's r²SCAN+rVV10 elastic constants. For those a learned potential proposed how the ions follow a strain.", "known_error": "For 17 films, the value at 300 K was a median 0.75 of the measured one, and 0.55 to 1.5 for eight in ten. It told them apart no better than one constant does.", "longitudinal_and_transverse_speeds_km_per_s": [14.8, 9.01], "at_300_k_w_per_m_k": 1.9, "at_high_temperature_w_per_m_k": 5.6}, "thermodynamics": {"method": "Our harmonic sums over the same r²SCAN+rVV10 modes of our DFT code, at constant volume.", "known_error": "They weren't checked against measurements. They leave out anharmonicity, expansion, the glass transition and the configurational entropy.", "heat_capacity_j_per_g_k": {"100 K": 0.07, "150 K": 0.188, "200 K": 0.343, "250 K": 0.517, "300 K": 0.697, "400 K": 1.04, "500 K": 1.32, "600 K": 1.54}, "vibrational_entropy_at_300_k_j_per_k_and_mole_of_atoms": 3.5, "zero_point_energy_mev_per_atom": 204.0}, "vibrations": {"method": "Our sums over the same harmonic r²SCAN+rVV10 modes and Allen–Feldman diffusivities of our DFT code, with the cells pooled. A participation ratio is 1 where all atoms share a mode's energy equally.", "known_error": "They weren't checked against measurements. In four cells of various glasses, VASP's wavenumbers agreed within about 5 cm⁻¹ (root mean square). So small a cell describes the lowest band poorly, and overstates a localised mode's participation ratio.", "columns": ["per cent of the modes", "their mean diffusivity in mm²/s", "per cent of the conductivity at 300 K", "their mean participation ratio at Γ"], "by_wavenumber_per_cm": {"0 to 200": [0.9, 4.514, 13.7, 0.07], "200 to 400": [6.6, 1.53, 30.6, 0.4], "400 to 600": [12.1, 0.971, 26.8, 0.44], "600 to 800": [14.7, 0.783, 17.7, 0.46], "800 to 1000": [13.4, 0.612, 7.8, 0.42], "1000 to 1200": [16.0, 0.31, 2.7, 0.37], "1200 to 1400": [18.9, 0.139, 0.8, 0.28], "1400 to 1600": [8.0, 0.045, 0.1, 0.1], "1600 to 1800": [2.9, 0.016, 0.0, 0.04], "1800 to 2000": [0.1, 0.0, 0.0, 0.02], "2800 to 3000": [0.6, 0.003, 0.0, 0.01], "3000 to 3200": [3.7, 0.003, 0.0, 0.01], "3200 to 3400": [1.8, 0.002, 0.0, 0.01], "3400 to 3600": [0.2, 0.0, 0.0, 0.01]}}, "run_times": ["r²SCAN+rVV10 relaxation, perturbation theory and Allen–Feldman sums in our DFT code, 6 runs (115 to 116 atoms): 303 to 372 s each on 16 vCPUs (AMD EPYC)."]}